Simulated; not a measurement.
{"formula": "Ta2RhAu", "space_group": "Pmmm", "property": "optical response and colour of a metal", "method": {"name": "r²SCAN", "program": "dft", "known_error": "In our tests on 21 metals, its reflectance near 633 nm missed the measured one by 4 percentage points in the median, but by 19 to 28 in copper, TiN and AuAl₂, and in an earlier test by 38 in VN."}, "notes": ["The spectrum is that of independent particles, without local fields or spin–orbit coupling. The free electrons' damping isn't calculated, but taken as 0.1 eV. The transitions between bands are smeared by 0.1 eV, and their lifetimes, which would smooth peaks and dips, are left out.", "A reflectance is a flat surface's at normal incidence, and the colour is that of its mirror reflection in daylight. They and ε are means over polarisations. The film is free-standing and has that mean ε, and the sunlight is AM1.5G. The sphere is far smaller than the wavelength, and a value for a range is a mean over photon energy.", "r²SCAN puts the filled d bands of Au too high, so any transitions from them begin too low, in a true metal by some tenths of an eV.", "The lowest plasmon is taken as the first energy at which ε₁ rises through zero with an ε₂ under 2, or under 5 if that zero is sharp. The strongest peak of energy loss can lie far higher. Over 8 eV ε₁ often grazes zero, so the plasmon can be many eV wide, and another zero could have counted. Its energy hasn't been tested against measurement."], "structure": {"cell": {"a": 2.865, "b": 4.064, "c": 5.614}, "sites": [["Ta", "2q", 0, 0, 0.2406], ["Rh", "1f", 0.5, 0.5, 0], ["Au", "1h", 0.5, 0.5, 0.5]], "relaxed_in": "r²SCAN", "starting_structure": "a calculated one from the Alexandria database"}, "values": {"unscreened_plasma_energy_of_free_electrons_eV": 6.18, "least_unscreened_plasma_energy_over_polarisations_eV": 5.91, "polarisation_of_plasmon_and_onset": "none, as they are those of the mean ε", "lowest_plasmon_eV": 14.19, "interband_onset_eV": null, "reflectance_percent": {"450 nm": 51, "550 nm": 59, "633 nm": 60, "650 nm": 61}, "permittivity_at_633_nm": {"ε1": -6.0, "ε2": 25}, "interband_ε2": {"0.5 eV": 45, "0.75 eV": 32, "1 eV": 28, "1.25 eV": 32, "1.5 eV": 33, "2 eV": 24, "3 eV": 13, "5 eV": 12}, "plasmonic_quality_−ε1/ε2_at_633_nm": 0.24, "colour_CIELAB": {"L*": 81, "a*": -1, "b*": 7, "C*": 7}, "sunlight_absorbed_by_an_opaque_piece_percent": 37, "daylight_through_a_10_nm_film_percent": 20, "width_of_hyperbolic_range_eV": 0.0, "absorption_of_a_small_sphere_in_water_um2_per_um3": {"400 to 700 nm": 15, "700 to 1350 nm": 4.8}, "mean_interband_ε2_from_800_to_2500_nm": 33}, "ground_state": {"method": "r²SCAN", "program": "dft", "energy_above_hull_meV_per_atom": 60, "magnetic_order": "none"}, "notes_on_the_results": {"notes": ["The free electrons' plasma energy is 6.18 eV (6.4 along a, 6.2 along b and 5.9 along c). The mean ε₁ first rises through zero at 3.11 eV, but with an ε₂ of 13 that is too damped to count as a plasmon. The lowest zero that is sharp, or has little loss, is the plasmon at 14.19 eV.", "The mean ε₂ of the transitions between bands is already over 1 at 0.3 eV, the lowest energy that is looked at, so no onset is given. A clear window, in which it stays under 1 just above the plasmon, is looked for only where the plasmon lies under 5 eV.", "At 633 nm, by axis, ε is −4.5 + 27i along a, −0.26 + 16i along b and −13 + 32i along c. Depending on the polarisation, it reflects 62% along a, 50% along b and 69% along c, a contrast of 19 points.", "The absorption of a small sphere of it in water has no strong, clear peak between 0.5 and 5 eV, but rises to 42 μm² per μm³ by 5 eV. The sphere's plasmon needs ε₁ near −3.5 and a small ε₂.", "From 2.31 eV to 5.23 eV, ε₁ is negative for one polarisation and positive for another, and that is the widest of several such stretches. But to count as hyperbolic it has to be larger in size than ε₂ in both, and no such range is 0.05 eV wide. Within that stretch it comes nearest at 4.56 eV, where ε is −2.9 + 11i along a, 5.1 + 11i along b and −4.5 + 13i along c."]}, "run_times": {"this_property": ["r²SCAN single point with independent-particle optics (4 atoms, 880 k-points, 440-point k-mesh for the optics, 68 bands, k·p interpolation between the k-points): 71 s on 4 vCPUs (Intel Xeon)."]}}